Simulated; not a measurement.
{"reaction": "VOCl3 → VCl3 + O", "what": "Loss of O from trichlorooxovanadium as an atom, in the gas", "about": "Each species is calculated as one uncharged molecule in vacuum, in its lowest form found, whatever its form in a real solid, liquid or vapour. Molecules are chosen to fill series, and some have never been made.", "series": ["Loss of O from MOCl3 as an atom, in the gas"], "method": {"program": "The DFT code, in Gaussian basis sets, with all electrons and scalar relativity (X2C).", "structures": "Shapes, conformers and spins were searched with the learned potential OrbMol-v2. The lowest few of each spin were then relaxed in PBE0-D3(BJ), which also gave the harmonic vibrations. That used x2c-TZVPPall on C and H, and the energies' basis on other atoms.", "energies": "Single points on those structures, each with a search for lower electronic states, in x2c-TZVPPall (quadruple zeta from K on) with added diffuse functions, and with no counterpoise correction. Open shells are unrestricted, and so is a singlet where that lowers it. Each species has the spin that is lowest in ωB97M-V, which is the main method. ωB97M(2) is a double hybrid. Its second-order term can fail badly for a partly filled d shell, above all in the first row.", "CCSD(T)": "On restricted Hartree–Fock orbitals, in x2c-TZVPPall, plus MP2's change on going to x2c-QZVPPall with added diffuse functions. Hf to Hg instead have cc-pwCVTZ-PP and cc-pwCVQZ-PP, with core potentials. The valence is correlated, with any shells just under it, and the rest is frozen. It isn't extrapolated to a complete basis. Where CCSD(T)'s reference wasn't Hartree–Fock's lowest determinant, both runs of MP2 kept that reference, by maximum overlap. ", "thermal_terms": "An ideal gas at 1 bar, of rigid rotors with PBE0-D3(BJ)'s unscaled harmonic vibrations. The entropy of modes under about 100 cm⁻¹ is damped by Grimme's formula. Only one conformer counts, so entropies and free energies of floppy molecules are rough. All the methods share these terms, and the spin–orbit shift.", "charges_and_bond_orders": "Intrinsic charges and spin populations come from the DFT code's own form of intrinsic atomic orbitals, and bond orders are Wiberg–Mayer indices in similar orbitals.", "spin_orbit_coupling": "Only degenerate radicals' first-order lowering is counted, from their PBE0 orbitals, or for a free atom from the DFT code's built-in PBE atom."}, "check_against_measurements": "This reaction counts as unchecked, as the check had too few cases like it. On 30 measured transition metals' bond enthalpies (nearly all to F, Cl or methyl, and none of them to Zr or Hf), ωB97M-V is off by a mean of 18 kJ/mol (4.8%), and passes the marks that were set beforehand.", "check_of_the_search": "Of 139 random reactions that were searched again, with 2.5 times the effort and other random starts, 0 of 263 species and 2 of 32 saddles came out over 4 kJ/mol lower. The largest fall in a barrier was 41 kJ/mol (13%). The reaction enthalpies moved by a mean of 0.1 kJ/mol (0.04%). That leaves out 1 whose repeat hadn't ended.", "doubts": ["Some of these results are doubtful; see the notes after them."], "products_less_reactants": {"enthalpy_at_298_K_kJ_per_mol": {"ωB97M-V": 489.6, "PBE0-D3(BJ)": 504.4, "r²SCAN-D4": 593.4, "ωB97M(2)": 615.1, "CCSD(T)": 556.0}, "agreement": "The 5 values agree on its sign. They span 125 kJ/mol, or 26% of ωB97M-V's.", "its_parts_kJ_per_mol": {"ωB97M-V electronic energy": 497.2, "spin–orbit shift": -1.9, "PBE0-D3(BJ) zero-point energy": -11.5, "heating to 298 K": 5.8}, "PBE0-D3(BJ)_entropy_at_298_K_J_per_mol_K": 161, "ωB97M-V_Gibbs_energy_at_1_bar_kJ_per_mol": {"298 K": 442, "500 K": 410, "700 K": 378}, "D3(BJ)_dispersion's_part_of_PBE0's_value_kJ_per_mol": 4.9}, "the_broken_bond_in_PBE0-D3(BJ)": {"ligand": "O", "distances_Å": {"V–O": 1.538}, "bond_order": 2.14, "relaxed_force_constant_N_per_m": 937, "ligand's_intrinsic_charge_e": -0.35, "ligand's_Bader_charge_e": -0.65, "electronic_energy_to_part_the_unrelaxed_fragments_kJ_per_mol": 540, "their_relaxation_afterwards_kJ_per_mol": {"the rest": -28, "the ligand": 0}}, "ceilings_on_the_rate": {"method": "A rough ceiling, as no path was searched: the equilibrium constant, times the rate at which the two products would rejoin if every collision of hard spheres 5 Å across did so, and at most kT/h. A barrier to rejoining, a change of spin or the need to line up makes the real rate lower, perhaps by powers of ten. It's the forward rate alone, in the high-pressure limit, so a small molecule at a reactor's pressure can be far slower, and a surface far faster. The rates aren't checked against measurements, and an error of 10 kJ/mol changes one 8-fold at 300 °C. The methods share their entropies, whose error can be tenfold too, and isn't in the spread.", "200 °C": {"log10_of_the_rate_per_s": {"ωB97M-V": -35.7, "PBE0-D3(BJ)": -37.4, "r²SCAN-D4": -47.2, "ωB97M(2)": -49.6, "CCSD(T)": -43.1}, "spread_across_methods_in_powers_of_ten": 13.9, "in_ωB97M-V": {"set_by": "the products' parting", "ΔH_kJ_per_mol": 491, "log10_of_the_prefactor_of_exp(−ΔH/RT)_per_s": 18.4}}, "300 °C": {"log10_of_the_rate_per_s": {"ωB97M-V": -26.3, "PBE0-D3(BJ)": -27.7, "r²SCAN-D4": -35.8, "ωB97M(2)": -37.8, "CCSD(T)": -32.4}, "spread_across_methods_in_powers_of_ten": 11.4, "in_ωB97M-V": {"set_by": "the products' parting", "ΔH_kJ_per_mol": 491, "log10_of_the_prefactor_of_exp(−ΔH/RT)_per_s": 18.4}}, "400 °C": {"log10_of_the_rate_per_s": {"ωB97M-V": -19.8, "PBE0-D3(BJ)": -20.9, "r²SCAN-D4": -27.8, "ωB97M(2)": -29.5, "CCSD(T)": -24.9}, "spread_across_methods_in_powers_of_ten": 9.7, "in_ωB97M-V": {"set_by": "the products' parting", "ΔH_kJ_per_mol": 491, "log10_of_the_prefactor_of_exp(−ΔH/RT)_per_s": 18.3}}}, "species": [{"species": "VOCl3", "name": "trichlorooxovanadium", "formula": "Cl3OV", "spin": "singlet", "starts_relaxed": {"by the learned potential": 16, "by DFT, until clearly higher": 3}, "in_PBE0-D3(BJ)": {"bonds_to_the_centre": [{"ligand": "O", "count": 1, "distances_Å": {"V–O": 1.538}, "bond_order": 2.14, "relaxed_force_constant_N_per_m": 937, "ligand's_intrinsic_charge_e": -0.35}, {"ligand": "Cl", "count": 3, "distances_Å": {"V–Cl": 2.127}, "bond_order": 0.99, "relaxed_force_constant_N_per_m": 281, "ligand's_intrinsic_charge_e": -0.29}], "angles_degrees": {"Cl–V–Cl": [111], "Cl–V–O": [108]}, "centre's_charge_e": {"intrinsic": 1.22, "Bader": 2.04}, "dipole_moment_D": 0.58, "highest_filled_level_eV": -9.7, "orbital_gap_eV": 5.36, "zero_point_energy_kJ_per_mol": 21.3, "entropy_at_298_K_J_per_mol_K": 342, "strongest_harmonic_infrared_bands_[cm⁻¹,km/mol]": [[424, 10], [523, 271], [1153, 155]], "atoms_Å": "V 0.000 0.000 0.000; O 0.363 -1.494 0.053; Cl 0.093 0.634 -2.029; Cl 1.406 1.069 1.187; Cl -1.968 0.236 0.773"}}, {"species": "VCl3", "name": "vanadium trichloride", "formula": "Cl3V", "spin": "triplet", "⟨S²⟩_in_ωB97M-V": 2.016, "spins_tried": ["singlet", "triplet"], "electronic_energies_of_other_low_spins_over_this_one_kJ_per_mol": {"broken-symmetry singlet (a mixture of spins, with ⟨S²⟩ = 0.93 in ωB97M-V)": {"ωB97M-V": 37.4, "PBE0-D3(BJ)": 37.2, "r²SCAN-D4": 33.5, "ωB97M(2)": 37.1}}, "starts_relaxed": {"by the learned potential": 22, "by DFT, until clearly higher": 10}, "in_PBE0-D3(BJ)": {"bonds_to_the_centre": [{"ligand": "Cl", "count": 1, "distances_Å": {"V–Cl": 2.143}, "bond_order": 0.99, "relaxed_force_constant_N_per_m": 260, "ligand's_intrinsic_charge_e": -0.38}, {"ligand": "Cl", "count": 2, "distances_Å": {"V–Cl": 2.154}, "bond_order": 0.94, "relaxed_force_constant_N_per_m": 244, "ligand's_intrinsic_charge_e": -0.4}], "angles_degrees": {"Cl–V–Cl": [114, 123]}, "centre's_charge_e": {"intrinsic": 1.19, "Bader": 1.69}, "centre's_intrinsic_spin_population": 2.1, "dipole_moment_D": 0.61, "highest_filled_level_eV": -7.94, "orbital_gap_eV": 3.92, "zero_point_energy_kJ_per_mol": 9.8, "entropy_at_298_K_J_per_mol_K": 342, "strongest_harmonic_infrared_bands_[cm⁻¹,km/mol]": [[457, 253], [515, 155]], "atoms_Å": "V 0.000 0.000 0.000; Cl -0.416 1.037 -1.829; Cl -1.446 -0.212 1.583; Cl 1.902 -0.922 0.418"}}, {"species": "O", "name": "oxygen atom", "formula": "O", "smiles": "[O]", "spin": "triplet", "⟨S²⟩_in_ωB97M-V": 2.004}], "notes_on_the_results": {"doubts": ["ωB97M-V's reaction energy is 66 kJ/mol below CCSD(T)'s 564 (both electronic), so the main value is unsure.", "The DFT code warned of VCl3 in CCSD(T) (reference not lowest), so that method's value is less sure."]}, "run_times": ["search over shapes, conformers and spins, with the learned potential OrbMol-v2, 2 runs (4 to 5 atoms): 15 to 16 s each on 4 vCPUs (AMD EPYC).", "PBE0-D3(BJ) relaxations and vibrations, in the DFT code, 3 runs (1 to 5 atoms): 5 to 1,504 s each on 4 vCPUs (AMD EPYC, Intel Xeon).", "single points in four functionals, with PBE0's charges and bond orders, in the DFT code, 4 runs (1 to 5 atoms): 4 to 135 s each on 4 vCPUs (AMD EPYC).", "CCSD(T) in a triple-zeta basis, and MP2 in a quadruple-zeta one, in the DFT code, 3 runs (4 to 5 atoms): 49 to 175 s each on 8 vCPUs (AMD EPYC).", "CCSD(T) in a triple-zeta basis, and MP2 in a quadruple-zeta one, in the DFT code (1 atoms): 4 s on 4 vCPUs (AMD EPYC).", "PBE0-D3(BJ) single points of the two unrelaxed fragments, in the DFT code (4 atoms): 18 s on 4 vCPUs (AMD EPYC)."]}